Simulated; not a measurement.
{"formula": "In2S3", "space_group": "R-3c", "property": "band gap's change with temperature", "method": {"name": "the non-adiabatic theory of Allen, Heine and Cardona, with r²SCAN's electrons and harmonic phonons from displaced atoms in a supercell, and a learned potential's thermal expansion", "program": "VASP 6.6.1, with our DFT code for the Born charges, the electronic permittivity and the expansion's effect on the gap; UPET 0.3.1 for the learned potentials; phonopy 4.13.0 to test the phonons; and our own scripts for the force constants, the longest polar waves, Fröhlich's estimate and the expansion", "known_error": "In our tests on tetrahedral group IV, III–V and II–VI semiconductors, 12 slopes near 300 K were typically 12% off measurement, mostly too gentle, and 15 zero-point shifts 40% off (most against the values in Miglio et al., arXiv:2011.12765), mostly too large in size, but other crystals may err far more: in LiH the method missed nearly all of the gap's measured fall from 0 to 300 K."}, "notes": ["Each shift, and each change of the cell, is from the static crystal, whose atoms are at rest. A band edge's shift is positive upward in energy. The edges' wave vectors are the ground state's, and a real or warm crystal may order its valleys otherwise. Excitons, spin–orbit coupling and the phonons' anharmonicity are left out.", "The thermal expansion is by the quasi-harmonic approximation to first order, in the learned potential PET-OMAD, on a structure that the potential relaxed and DFT didn't. Its strains are put on the cell that is given, and DFT gives their effect on the gap.", "Such potentials' expansions are typically 10 to 20% off measurement, and sometimes far more, and they often err on which axis expands more.", "The phonons were calculated in one supercell, of 80 atoms and with one wave vector for its electrons, and interpolated to a mesh of 12×12×12, with a correction for longer polar waves.", "A broadening of the levels by 20 meV leaves the polar phonons' part of the slope unsure by about 20%, and usually too steep.", "Fröhlich's binding, αħω, is what the field of the polar phonons alone would give a carrier at its band edge, and is only for comparison. Its mass is the square of the mean of √m over directions and over the edge's bands, a polar phonon's energy from the edge.", "A band edge's k is in the reciprocal vectors of the cell that is given.", "The gap at 300 K is the ground state's gap plus the shift, so it has that gap's error.", "The remaining notes are on the crystal's structure and ground state.", "The measured crystal that matches it was made under high pressure, and may be only metastable at normal pressure.", "A real form can lie above another if it is made at high pressure or temperature. DFT can also misrank two forms, as r²SCAN puts rutile above anatase, and hcp Co above bcc."], "values": {"slope_at_300_K_meV_per_K": -0.58, "zero_point_shift_meV": -136, "shift_at_300_K_meV": -249, "change_from_0_to_300_K_meV": -113, "band_gap_at_300_K_in_r²SCAN_eV": 0.76, "by_vibrations_at_a_fixed_lattice": {"slope_at_300_K_meV_per_K": -0.34, "zero_point_shift_meV": -96, "shift_at_300_K_meV": -161}, "by_thermal_expansion": {"slope_at_300_K_meV_per_K": -0.24, "zero_point_shift_meV": -40, "shift_at_300_K_meV": -87}, "valence_edge_at_a_fixed_lattice": {"at": "a point near k = (0.17, 0.17, 0)", "slope_at_300_K_meV_per_K": 0.29, "zero_point_shift_meV": 65, "shift_at_300_K_meV": 122}, "conduction_edge_at_a_fixed_lattice": {"at": "Γ", "slope_at_300_K_meV_per_K": -0.05, "zero_point_shift_meV": -31, "shift_at_300_K_meV": -39}, "frohlich_coupling": {"hole": 1.4, "electron": 0.47}, "frohlich_binding_meV": {"hole": 48, "electron": 17}, "frohlich_mass_m_e": {"hole": 0.87, "electron": 0.1}, "mean_electronic_permittivity": 7.9, "mean_static_permittivity": 18.8, "mean_polar_phonon_meV": 35, "mean_phonon_meV": 23, "rms_displacement_along_one_axis_pm": {"S": {"0 K": 5.1, "300 K": 9.4}, "In": {"0 K": 4.1, "300 K": 10.1}}, "volume_change_in_a_learned_potential_percent": {"0 K": 0.53, "300 K": 1.16}, "axes_change_at_300_K_in_a_learned_potential_percent": {"a": 0.36, "c": 0.44}}, "measured": ["Measured on In2S3 (beta, tetragonal, I41/amd): band gap 2.0 eV (single crystal, optical absorption).", "Measured on In2S3 (β, I41/amd): band gap 2.0 eV (direct).", "Measured on In2S3 (I41/amd): band gap 2.12 eV (powder, optical characterisation).", "Measured on In2S3 (β, I41/amd): electronic permittivity 6.5 (300 K, n-type).", "Measured on In2S3 (I41/amd): static permittivity 13.5.", "Measured on In2S3 (β, I41/amd): static permittivity 13.5 (300 K, n-type)."], "structure": {"cell": {"a": 6.6, "c": 17.729}, "sites": [["In", "12c", 0, 0, 0.1456], ["S", "18e", 0.2996, 0, 0.25]], "relaxed_in": "r²SCAN", "starting_structure": "a measured one from the Crystallography Open Database"}, "ground_state": {"method": "r²SCAN", "program": "our DFT code", "energy_above_hull_meV_per_atom": 21, "band_gap_eV": 1.01, "magnetic_order": "none"}, "notes_on_the_results": {"notes": ["A second learned potential, PET-MAD, gives its own expansion, likewise of a structure that it relaxed, which moves the gap by −37 meV at 0 K and −81 meV at 300 K, with a slope of −0.222 meV/K.", "Halving that mesh moves the shifts at 0 and 300 K by 24 and 16 meV, and the slope by 0.05 meV/K.", "In VASP's runs for the vibrations, the gap between the wave vectors of the ground state's edges is 1.01 eV before any shift.", "The remaining notes are on the crystal's structure and ground state.", "The crystal lies 21 meV per atom above another structure of this formula, a measured one (COD 4000813) in space group I4_1/amd.", "At its size, the gap in r²SCAN is typically 20 to 40% too narrow, by our tests, and can be under half the real one."]}, "run_times": {"this_property": ["Our DFT code, r²SCAN single point, 8 runs (10 atoms): from 7 s (100 k-points) to 11 s (6×6×6 k-mesh) on 4 vCPUs (AMD EPYC), summing to 68 s.", "Our DFT code, r²SCAN DFPT permittivity and Born charges with their ground state (10 atoms, 100 k-points, 8×8×8 k-mesh for the density and further k-points of its own for the field's response): 31 s on 16 vCPUs (AMD EPYC).", "The learned potential PET-OMAD, relaxation, and quasi-harmonic phonons in supercells (10-atom unit cell): 60 s on 4 vCPUs (AMD EPYC).", "Our DFT code, r²SCAN single point with band energies, 8 runs (10 atoms): from 8 s (50 k-points, bands at 27 k-points) to 10 s (100 k-points, bands at 28 k-points) on 4 vCPUs (AMD EPYC), summing to 73 s.", "The learned potential PET-MAD, relaxation, and quasi-harmonic phonons in supercells (10-atom unit cell): 92 s on 4 vCPUs (AMD EPYC)."]}}